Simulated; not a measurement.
{"material": "amorphous SiO₂/largely crystalline HfO₂ with an oxide layer of 75% Ra and 25% Ta", "family": "dipole layers between amorphous silica and largely crystalline hafnia", "design": {"dopant": "Ra", "codopant": "Ta", "share": 25}, "added_cations_1e14_per_cm2": {"Ra": 5.44, "Ta": 1.81}, "method": "Learned potentials made this structure. NEP89 quenched the two films, and PET-MAD relaxed them, and then, with every mass set to 25 u, melted the middle of the stack at 5000 K, held it at 3200 K for 4.5 ps, cooled it to 1400 K in 9 ps and then to 100 K, and relaxed it. r²SCAN at 500 eV (PAW, Γ point, dipole correction) then relaxed it for up to 12 steps, towards 0.12 eV/Å. Atoms tagged 0 stayed where the potentials put them, and those tagged 2 moved as one body. The undoped stacks' and crystalline oxides' values were calculated beforehand in the DFT code, with the same PAW files. A threshold shift is the vacuum step of a blank, which is the same stack with a layer of HfO₂, less this stack's.", "check_against_measurements": "This method missed its check: for six elements, differences between mean shifts were 0.32 V off, where 0.25 was allowed and predicting no change gives 0.44. That supports a large change's direction, and not its size. The other quantities are unchecked. No measured shift was compared for Ra.", "limits": "There is no silicon channel, gate metal or fixed charge, and the layer was put at the interface by hand. The potentials have no explicit long-range electrostatics. PET-MAD's energies favour large dipoles more than r²SCAN's do, so it probably exaggerates differences between layers. The slab's free faces can set its gap. The melt's height is fixed by an assumed volume for each oxide, which the added thickness mostly repeats.", "note": "This is one small glass. Its step scatters from glass to glass by 0.6 to 1.2 V, depending on the layer, so only the mean of many is a prediction. A state's shares are as the DFT code divides it among the atoms, and another division would give other shares.", "zero_of_the_shifts": "The blank only adds HfO₂ to HfO₂, which should shift nothing, yet its vacuum step lies 0.26 ± 0.05 V from that of the stack with no layer, for an unknown cause. So the zero of these shifts is unsure by about that much, and those from the blank were mostly more negative than the measured ones.", "threshold_shift_of_all_cells_V": {"mean": -0.951, "standard_error": 0.089, "cells": 128, "mean_from_the_stack_with_no_layer": -0.686}, "r2SCAN": {"vacuum_step_hafnia_less_silica_eV": 0.877, "slab_gap_eV": 2.887, "highest_filled_state_shares": {"O": 0.9, "Si": 0.0, "Hf": 0.01, "Ra": 0.09, "Ta": 0.0}, "lowest_empty_state_shares": {"O": 0.61, "Si": 0.09, "Hf": 0.03, "Ra": 0.24, "Ta": 0.02}, "threshold_shift_V": -2.5, "largest_force_left_eV_per_angstrom": 0.102, "dopants": {"Ra": {"effective_coordination_number": 4.9, "oxygen_bond_angstrom": 2.718, "share_of_its_oxygens_on_Si": 0.09, "share_of_its_oxygens_on_Hf": 0.74}, "Ta": {"effective_coordination_number": 4.35, "oxygen_bond_angstrom": 1.891, "share_of_its_oxygens_on_Si": 0.12, "share_of_its_oxygens_on_Hf": 0.38}}, "Si_O_Si_bridges": 48, "oxygens_on_one_Si": 1, "O_O_bonds": 0}, "structure_from_the_learned_potentials": {"cell_angstrom": [10.5, 10.5, 30.0], "elements": "O Si O Si O O O Si Si Si Si O O O O O O O Si O O O O O O O O Si Si O O O Si Si Si Si O O O O O Si O Si Si O O Si O O O Si Si Si O O Si O O O O O O O O O O Si Si O O Si O O O O Hf O Hf O Hf O O O O O O O Hf O O O O Hf O Hf Hf Hf Hf Hf O O O O O O O O Hf Hf O O O O O O O O Hf Hf O O Hf O Hf O O Hf O Hf O Hf O O Hf O Hf O Hf Hf O Hf O O O Ra Ra O O O O O Ta O O O O Ra Ra Ta Ra Ra O", "tags": "1110001101110111100011001101110100101100111100011110000000010000010000011221121111111212211212212211222212111121112221121222222221121121221211221111111111111111111", "positions_angstrom": [[8.197, 5.806, 12.114], [3.37, 2.157, 12.026], [6.399, 2.393, 9.934], [8.991, 2.382, 6.367], [5.299, 9.043, 7.267], [9.316, 6.219, 5.281], [9.151, 3.654, 11.307], [9.037, 2.078, 11.414], [4.609, 7.704, 7.85], [2.147, 4.763, 11.388], [6.28, 2.626, 11.507], [1.688, 0.12, 10.384], [9.418, 9.768, 7.629], [10.338, 1.358, 12.056], [7.09, 5.391, 9.765], [2.947, 6.216, 11.43], [4.333, 5.184, 9.562], [3.86, 3.095, 8.155], [1.38, 1.75, 6.726], [6.755, 5.609, 5.274], [2.974, 3.694, 12.354], [4.408, 7.738, 9.481], [10.026, 8.776, 5.28], [5.055, 3.831, 6.015], [6.133, 4.15, 11.893], [8.709, 1.289, 10.031], [8.08, 2.36, 7.721], [4.312, 6.498, 10.517], [9.689, 5.326, 11.402], [10.313, 6.947, 11.892], [10.437, 7.407, 7.479], [6.494, 6.289, 17.057], [5.292, 5.45, 5.948], [2.692, 6.386, 6.298], [2.684, 0.944, 9.399], [8.342, 5.941, 8.907], [5.592, 6.597, 11.518], [9.669, 5.625, 9.789], [0.071, 2.704, 6.64], [8.96, 0.892, 5.663], [2.0, 4.269, 9.848], [1.122, 0.358, 11.876], [0.673, 4.784, 12.034], [10.034, 8.466, 11.486], [9.948, 10.167, 6.131], [8.339, 5.241, 7.466], [8.464, 3.611, 5.448], [7.486, 1.568, 8.985], [8.527, 8.926, 11.94], [0.619, 9.387, 12.35], [2.377, 1.06, 12.718], [4.161, 2.634, 6.633], [5.199, 0.071, 7.782], [8.218, 5.172, 5.847], [0.951, 0.298, 6.128], [2.693, 2.35, 5.961], [10.4, 7.28, 5.848], [2.547, 5.174, 7.392], [3.906, 0.121, 8.76], [10.258, 8.721, 9.912], [8.208, 7.57, 8.748], [5.4, 6.366, 7.314], [3.919, 6.022, 5.264], [6.625, 0.3, 8.489], [1.715, 1.569, 8.29], [3.356, 2.0, 10.44], [4.995, 1.237, 6.655], [9.597, 8.398, 8.479], [3.162, 4.442, 8.719], [3.12, 7.67, 7.192], [1.366, 6.71, 5.447], [6.799, 5.519, 11.347], [6.693, 2.662, 17.328], [1.854, 9.739, 24.732], [1.854, 6.241, 24.736], [0.072, 8.326, 19.027], [4.123, 4.568, 20.661], [1.852, 2.738, 24.732], [6.713, 9.732, 19.563], [0.063, 6.228, 21.001], [4.01, 1.024, 20.582], [1.951, 3.459, 17.546], [0.189, 2.632, 21.048], [5.459, 6.28, 21.006], [8.99, 5.486, 15.627], [4.259, 4.491, 22.722], [9.175, 8.16, 14.555], [9.508, 4.496, 22.721], [3.004, 7.99, 24.307], [2.633, 0.867, 18.972], [8.143, 9.707, 20.954], [9.512, 7.989, 22.723], [2.792, 8.418, 18.878], [3.001, 0.989, 24.304], [6.779, 0.992, 22.919], [9.241, 4.515, 20.587], [0.418, 9.739, 23.202], [5.669, 6.24, 23.206], [3.998, 7.994, 20.554], [9.311, 7.942, 20.6], [9.505, 0.995, 22.72], [1.534, 4.491, 22.918], [9.545, 9.743, 24.67], [9.543, 2.743, 24.672], [7.791, 4.512, 18.998], [9.546, 6.241, 24.678], [5.217, 4.506, 18.999], [2.894, 9.769, 21.01], [1.476, 9.779, 19.579], [6.136, 0.845, 13.991], [6.783, 4.492, 22.916], [2.91, 2.944, 20.424], [8.142, 2.713, 20.749], [5.392, 9.739, 21.09], [4.255, 0.99, 22.722], [7.106, 6.24, 24.735], [4.296, 9.742, 24.68], [0.152, 9.792, 21.118], [6.649, 2.683, 19.299], [8.25, 0.991, 24.304], [7.898, 8.101, 18.909], [4.296, 6.238, 24.675], [8.255, 7.99, 24.306], [1.538, 7.99, 22.916], [3.001, 4.488, 24.306], [7.102, 2.743, 24.733], [6.786, 7.989, 22.918], [5.665, 2.742, 23.206], [7.104, 9.739, 24.733], [9.273, 0.995, 20.615], [10.368, 4.085, 18.972], [5.666, 9.74, 23.207], [2.987, 6.177, 20.374], [8.084, 6.288, 20.695], [0.416, 2.741, 23.203], [7.546, 1.872, 12.295], [8.253, 4.491, 24.306], [1.53, 0.99, 22.915], [1.345, 2.58, 19.19], [0.418, 6.242, 23.206], [5.376, 2.714, 21.04], [6.662, 6.28, 19.228], [4.26, 7.996, 22.725], [4.292, 2.74, 24.674], [7.902, 0.851, 19.007], [1.418, 6.159, 18.353], [3.858, 9.069, 16.556], [5.956, 9.674, 13.107], [5.386, 8.08, 19.049], [6.634, 7.3, 14.242], [5.36, 0.882, 19.106], [6.388, 4.306, 14.879], [7.685, 8.786, 13.646], [0.089, 0.888, 18.949], [7.773, 10.422, 14.732], [4.764, 0.887, 15.27], [1.45, 8.151, 16.204], [9.042, 3.136, 16.836], [9.582, 9.326, 16.863], [7.172, 5.85, 15.404], [0.714, 6.566, 14.435], [4.399, 3.249, 16.491], [5.005, 1.93, 12.376]]}, "structure_after_r2SCAN": {"cell_angstrom": [10.5, 10.5, 30.0], "elements": "O Si O Si O O O Si Si Si Si O O O O O O O Si O O O O O O O O Si Si O O O Si Si Si Si O O O O O Si O Si Si O O Si O O O Si Si Si O O Si O O O O O O O O O O Si Si O O Si O O O O Hf O Hf O Hf O O O O O O O Hf O O O O Hf O Hf Hf Hf Hf Hf O O O O O O O O Hf Hf O O O O O O O O Hf Hf O O Hf O Hf O O Hf O Hf O Hf O O Hf O Hf O Hf Hf O Hf O O O Ra Ra O O O O O Ta O O O O Ra Ra Ta Ra Ra O", "tags": "1110001101110111100011001101110100101100111100011110000000010000010000011221121111111212211212212211222212111121112221121222222221121121221211221111111111111111111", "positions_angstrom": [[8.242, 5.768, 12.095], [3.449, 2.126, 12.023], [6.438, 2.379, 9.955], [8.991, 2.382, 6.367], [5.299, 9.043, 7.267], [9.316, 6.219, 5.281], [9.213, 3.635, 11.258], [9.09, 2.064, 11.39], [4.609, 7.704, 7.85], [2.171, 4.731, 11.398], [6.327, 2.59, 11.545], [1.703, 0.115, 10.355], [9.418, 9.768, 7.629], [10.378, 1.323, 12.031], [7.089, 5.392, 9.758], [2.973, 6.189, 11.419], [4.347, 5.185, 9.528], [3.86, 3.095, 8.155], [1.38, 1.75, 6.726], [6.755, 5.609, 5.274], [3.04, 3.669, 12.318], [4.425, 7.722, 9.476], [10.026, 8.776, 5.28], [5.055, 3.831, 6.015], [6.163, 4.124, 11.893], [8.753, 1.271, 9.997], [8.08, 2.36, 7.721], [4.337, 6.475, 10.52], [9.745, 5.325, 11.393], [10.377, 6.909, 11.827], [10.437, 7.407, 7.479], [7.033, 5.624, 17.149], [5.292, 5.45, 5.948], [2.692, 6.386, 6.298], [2.695, 0.955, 9.405], [8.342, 5.941, 8.907], [5.614, 6.563, 11.516], [9.678, 5.607, 9.759], [0.071, 2.704, 6.64], [8.96, 0.892, 5.663], [2.012, 4.253, 9.844], [1.168, 0.331, 11.864], [0.71, 4.749, 12.047], [10.071, 8.438, 11.497], [9.948, 10.167, 6.131], [8.339, 5.241, 7.466], [8.464, 3.611, 5.448], [7.502, 1.559, 9.0], [8.607, 8.895, 12.01], [0.717, 9.341, 12.308], [2.423, 1.04, 12.679], [4.161, 2.634, 6.633], [5.199, 0.071, 7.782], [8.218, 5.172, 5.847], [0.951, 0.298, 6.128], [2.693, 2.35, 5.961], [10.4, 7.28, 5.848], [2.547, 5.174, 7.392], [3.906, 0.121, 8.76], [10.258, 8.722, 9.903], [8.208, 7.57, 8.748], [5.4, 6.366, 7.314], [3.919, 6.022, 5.264], [6.625, 0.3, 8.489], [1.715, 1.569, 8.29], [3.404, 1.989, 10.429], [4.995, 1.237, 6.655], [9.597, 8.398, 8.479], [3.162, 4.442, 8.719], [3.12, 7.67, 7.192], [1.366, 6.71, 5.447], [6.834, 5.492, 11.356], [7.188, 2.079, 17.404], [2.353, 9.111, 24.863], [2.354, 5.613, 24.868], [0.53, 7.755, 19.146], [4.628, 3.934, 20.8], [2.351, 2.11, 24.864], [7.211, 9.087, 19.725], [0.568, 5.622, 21.122], [4.523, 0.392, 20.72], [2.55, 2.832, 17.67], [0.693, 2.017, 21.178], [5.961, 5.639, 21.151], [9.542, 5.372, 15.611], [4.758, 3.863, 22.854], [9.535, 8.212, 14.537], [10.008, 3.869, 22.853], [3.504, 7.362, 24.439], [3.145, 0.22, 19.098], [8.646, 9.086, 21.096], [10.011, 7.361, 22.854], [3.287, 7.797, 19.036], [3.5, 0.361, 24.436], [7.279, 0.364, 23.051], [9.788, 3.896, 20.698], [0.918, 9.111, 23.334], [6.169, 5.613, 23.338], [4.478, 7.347, 20.669], [9.818, 7.318, 20.724], [10.004, 0.368, 22.851], [2.033, 3.863, 23.049], [10.044, 9.115, 24.802], [10.042, 2.116, 24.804], [8.34, 3.904, 19.108], [10.046, 5.613, 24.81], [5.773, 3.879, 19.16], [3.387, 9.145, 21.162], [1.963, 9.148, 19.73], [6.416, 0.805, 14.098], [7.283, 3.864, 23.048], [3.423, 2.302, 20.565], [8.655, 2.097, 20.837], [5.887, 9.122, 21.228], [4.754, 0.362, 22.854], [7.605, 5.612, 24.867], [4.795, 9.114, 24.812], [0.653, 9.174, 21.26], [7.168, 2.042, 19.379], [8.75, 0.363, 24.436], [8.388, 7.466, 19.054], [4.795, 5.61, 24.807], [8.754, 7.362, 24.438], [2.038, 7.362, 23.048], [3.5, 3.86, 24.438], [7.602, 2.115, 24.865], [7.285, 7.361, 23.05], [6.165, 2.114, 23.338], [7.604, 9.112, 24.864], [9.78, 0.389, 20.743], [10.941, 3.51, 19.099], [6.166, 9.112, 23.339], [3.5, 5.518, 20.449], [8.587, 5.66, 20.838], [0.915, 2.113, 23.335], [7.629, 1.859, 12.278], [8.752, 3.863, 24.437], [2.029, 0.362, 23.047], [1.88, 1.983, 19.294], [0.917, 5.614, 23.338], [5.899, 2.062, 21.153], [7.179, 5.658, 19.388], [4.76, 7.368, 22.857], [4.792, 2.112, 24.806], [8.402, 0.204, 19.128], [1.899, 5.664, 18.386], [4.222, 9.27, 16.95], [6.194, 9.627, 13.23], [5.894, 7.438, 19.208], [7.005, 7.172, 14.528], [5.852, 0.222, 19.209], [7.057, 4.011, 14.804], [7.914, 8.708, 13.821], [0.603, 0.297, 19.076], [7.975, 10.325, 14.902], [5.004, 0.897, 15.291], [1.874, 8.211, 16.318], [9.528, 2.889, 16.91], [9.935, 9.059, 17.132], [7.71, 5.582, 15.445], [1.212, 6.849, 14.378], [5.009, 3.236, 16.682], [5.064, 1.879, 12.377]]}, "run_times": ["melt and quench of 2 cells with the learned potential PET-MAD, 64 runs (163 atoms): 2,093 to 5,482 s each on 4 vCPUs (AMD EPYC, Intel Xeon).", "r²SCAN relaxation, 128 runs (163 atoms): 359 to 2,235 s each on 16 vCPUs (AMD EPYC, Intel Xeon).", "HSE06 single point, 4 runs (163 atoms): 521 to 1,198 s each on 16 vCPUs (AMD EPYC, Intel Xeon)."]}